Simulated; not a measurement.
{"formula": "YBiOSe2", "space_group": "P4/nmm", "property": "spin–orbit splittings at the band edges", "method": {"name": "r²SCAN with spin–orbit coupling", "program": "dft", "known_error": "In our tests on 11 semiconductors with no atom heavier than tellurium, r²SCAN's split-off energies were typically 5% under the measured ones (in Carrier and Wei, arXiv:cond-mat/0403409), while its gaps are usually too narrow, and its spin splittings have had only one test against measurement (Sakano et al., arXiv:1205.3005)."}, "notes": ["The bands, and so the gap, were made self-consistent with spin–orbit coupling, with no atom moved.", "The crystal has an inversion, which with time reversal keeps every level twofold, so no band's spins are split.", "Coordinates of k are in the reciprocal axes of the conventional cell.", "The remaining notes are on the crystal's structure and ground state.", "The ground state's two gaps alone don't show whether spin–orbit coupling has inverted the bands.", "Without spin–orbit coupling, the gap in r²SCAN+rVV10 of a compound of Pb, Bi or Po can be far wider than the real one, as it is in PbTe and Bi₂Te₃.", "With spin–orbit coupling a gap in r²SCAN+rVV10 is usually too narrow, unless the bands are inverted, so it needn't be nearer the real one than the gap without."], "caution": "Some of these results are doubtful; see the notes after them.", "values": {"r²SCAN_gap_without_the_coupling_eV": 0.89, "r²SCAN_gap_with_the_coupling_eV": 0.32, "valence_top_at": "near k = (0.46, 0, 0.47)", "conduction_bottom_at": "near k = (0.46, 0, 0)", "valence_spin_splitting_meV": 0, "valence_spin_splitting_coefficient_α_eV_Å": 0, "conduction_spin_splitting_meV": 0, "conduction_spin_splitting_coefficient_α_eV_Å": 0}, "structure": {"origin_choice": 2, "cell": {"a": 3.99, "c": 14.658}, "sites": [["Y", "2c", 0.25, 0.25, 0.0733], ["Bi", "2c", 0.25, 0.25, 0.6404], ["O", "2a", 0.75, 0.25, 0], ["Se", "2c", 0.25, 0.25, 0.4014], ["Se", "2c", 0.25, 0.25, 0.8208]], "relaxed_in": "r²SCAN+rVV10", "starting_structure": "a calculated one from the Alexandria database"}, "ground_state": {"method": "r²SCAN+rVV10", "program": "dft", "energy_above_hull_meV_per_atom": 56, "magnetic_order": "none"}, "notes_on_the_results": {"notes": ["In so narrow a gap the coupling may have inverted the bands, which this calculation doesn't check.", "Without the coupling, neither edge is a threefold level that lies clear of the other bands, so no split-off energy is given."]}, "run_times": {"this_property": ["r²SCAN single point, 2 runs (10 atoms): 7 s (36 k-points) and 12 s (196 k-points) on 4 vCPUs (AMD EPYC).", "r²SCAN single point with band energies, 4 runs (10 atoms, 128 k-points): from 12 s (bands at 25 k-points) to 22 s (bands at 80 k-points) on 4 vCPUs (AMD EPYC), summing to 63 s.", "r²SCAN+SOC single point with band energies (10 atoms, 64 k-points, with a search for the band edges over many further k-points): 12 s on 16 vCPUs (AMD EPYC).", "Together these used 8.7 vCPU-minutes."]}}